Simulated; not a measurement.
{"formula": "Rb2Cu2ThSe4", "space_group": "C2/m", "property": "Bader charges", "method": {"name": "r²SCAN+rVV10, with Bader's analysis of the density", "program": "our DFT code", "known_error": "In our tests on over 100 crystals, our DFT code's and VASP's mean charges of an element differed by 0.01 e in the median, and by about 0.3 e at most, in perchlorates, where our DFT code's match a calculation with all the electrons."}, "notes": ["Sites are numbered by element in the order of the structure's list, and are given only where an element's atoms differ by 0.05 e or more.", "A Bader charge is not an oxidation state: in a salt it's usually smaller, and in an alloy it also counts how the atoms share the space.", "Our own script averages the atoms' charges, and gives any maximum of the density on a bond between two like atoms of a non-metal or metalloid to those atoms.", "The values leave out spin–orbit coupling.", "The remaining notes are on the crystal's structure and ground state.", "r²SCAN+rVV10 puts Cu's and Ag's filled d levels too high, so such a compound's gap is typically 0.6 to 1.1 eV too narrow, and can close."], "structure": {"cell": {"a": 15.104, "b": 4.166, "c": 8.058, "beta": 109.21}, "sites": [["Rb", "4i", 0.1381, 0, 0.5627], ["Cu", "4i", 0.3206, 0, 0.012], ["Th", "2a", 0, 0, 0], ["Se", "4i", 0.2015, 0, 0.1697], ["Se", "4i", 0.4777, 0, 0.2373]], "relaxed_in": "r²SCAN+rVV10", "starting_structure": "a calculated one from the Alexandria database"}, "values": {"mean_charges_e": {"Rb": 0.79, "Cu": 0.35, "Th": 2.18, "Se": -1.11}, "charges_of_unlike_sites_e": {"Se1": -1.05, "Se2": -1.17}, "mean_basin_volumes_Å3": {"Rb": 27.7, "Cu": 14.7, "Th": 21.4, "Se": 33.3}}, "ground_state": {"method": "r²SCAN+rVV10", "program": "our DFT code", "energy_above_hull_meV_per_atom": 0, "magnetic_order": "none"}, "run_times": {"this_property": ["Our DFT code, r²SCAN+rVV10 single point with Bader charges (9 atoms, 160 k-points): 74 s on 4 vCPUs (Intel Xeon)."]}}